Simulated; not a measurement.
{"title": "Selective deposition: a molecule's loss from a full layer of tBuCOOH [pivalic acid] on amorphous Si₃N₄ with 4.3 NH₂ and 4.3 NH per nm², by heat", "notation": "A star marks what is bound to the surface. Where an atom or a bond is called the face's, it may be the layer's.", "scope": "Only a few sorts of loss were searched, and “the by-product” is whatever leaves the layer. The molecule's going back as it came isn't among them. A step that takes a proton of the face's was tried only for a molecule with one nearby. No other isomer of what leaves was searched.", "series": [{"series": "Selective deposition: a molecule's loss from a layer of tBuCOOH [pivalic acid] on each surface, by heat", "what_changes": "the surface"}, {"series": "Selective deposition: a molecule's loss from a layer of each inhibitor on amorphous Si₃N₄ with 4.3 NH₂ and 4.3 NH per nm², by heat", "what_changes": "the inhibitor"}], "method": {"slab": "The slab was cut from a glass that learned NEP potentials quenched from the melt, and that r²SCAN+rVV10 relaxed to zero stress. Its lower part is held, and the cut bonds there are capped with H. The learned PET-MAD-S 1.6 annealed both the glass and the slab's top, and r²SCAN+rVV10 then chose among several forms. It carries a layer of C₅H₉O₂ from tBuCOOH, held by O–Si bonds, in place of some of the face's NH₂ (tBuCOOH + NH₂* → C₅H₉O₂* + NH₃), with 4 in the cell, or 3.4 per nm². Learned potentials proposed that packing, and it's full by our own criterion. For each sort of loss up to three molecules were tried, from the half that the potential finds better held (or the nearest pairs, for a disulfide), and the easiest is given. A weaker one may go sooner, and the last ones later. For this record DFT relaxed all but the 39 held atoms of the slab's 157 (Si₃₁C₂₀H₅₆N₄₂O₈), in a periodic cell of 10.73 by 10.87 Å at 87° (1.16 nm²) that is 30 Å high.", "dft": "Plane-wave PAW DFT, with a cutoff of 540 eV (around which the plane waves fade out), the Γ point alone, Gaussian smearing of 0.01 eV and a dipole correction. Each gas is one molecule in a box, at the same cutoff. Structures were converged on r²SCAN+rVV10's own forces, to 0.03 eV/Å unless a doubt says otherwise, by our optimiser, in which a learned potential only chooses the next point. Each energy is then a single point with a search for lower electronic states, magnetic ones included. The values in HSE06-D3(BJ), optB88-vdW, rev-vdW-DF2 and ωB97M-V are such single points on r²SCAN+rVV10's structures, and not those methods' own minima or saddles.", "search_for_reactions": "The sorts of reaction were chosen by rule, from the molecule's groups and the face's sites. Each was searched with the potential PET-MAD (PET-MAD-S 1.6, learned from r²SCAN without spin), with D3(BJ) added, from many conformers at a few sites of each kind, by climbing from half-made bonds and by driving them. DFT followed the likeliest paths of the likeliest sorts, going by their tops and by how firmly their products are held. A product is its own path's, where one was joined, and a lower one may lie at another site. A saddle has a negative curvature in DFT, and was followed down on both sides unless its outcome says otherwise. No barrier was searched for between the layer and a path's own start. A lower path, or another reaction altogether, may exist.", "warnings": "The optimiser's points go through the program's interface for dynamics, which can warn of a trajectory's energy whenever the search jumps to an unrelated structure. A real change of electronic state at a given structure shows against its single point, and is then listed as a doubt.", "states": "All of these are r²SCAN+rVV10's, unless a key names another method. An atom's number is its place in the cell, and a bonded neighbour is any atom within about 1.3 times the sum of the covalent radii, which at a saddle can be a mere contact. Energies count from the surface before the step, with any arriving gas far away. An imaginary wavenumber is from DFT's curvature along a direction that the optimiser's model gave, so its size is a lower limit. A slab's gap and edges are those of the whole thin slab at its k-points, surface states and underside included, so they aren't the material's own. Where a molecule has no bound empty level, its LUMO is a state of its box. The dipole is the whole cell's, and is positive where its positive end is on top. Lists of vibrations hold the other atoms still, and so can give a smaller imaginary one. Positions are those of the molecule and the atoms that hold it, with the vacuum along +z."}, "known_errors": ["This method's transition states missed our check against measurements: r²SCAN+rVV10 put 18 of 19, mostly of small molecules on silicon and metals, lower against the gas than experiments do, and was off by 0.38 eV on average (76% of their mean size, or 3.7 decades in a rate at 250 °C), and rev-vdW-DF2 by 0.30 eV (59%). A second check judged r²SCAN+rVV10's mean errors by pass marks that we fixed beforehand. Its measurements are mostly of small molecules, and its desorptions mostly of weakly bound ones, near 200 K. The 55 free-energy barriers to desorption from metals were 22% off, mostly too high, which passes, but is no better than guessing one value for all (rev-vdW-DF2 was 30% off, mostly too low, and misses). Without Au and Ag r²SCAN+rVV10's error is 32%, which would miss. The 31 on bare oxides and graphite were 18% off, which passes (rev-vdW-DF2 was 29% off, and misses). The 20 prefactors of desorption were 1.5 decades off, mostly too high, which only just passes, but is no better than guessing one value for all. The 16 free-energy barriers to a first reaction on metals were 26% off, mostly too low, which misses (rev-vdW-DF2 was 26% off, mostly too low, and misses). The 14 free-energy barriers to a layer's decomposition on metals were 51% off, mostly too high, which misses, and is no better than guessing one value for all (rev-vdW-DF2 was 50% off, and misses). The worst was four times too high, in a perfect layer that left its fragments no free site, and 3 more layers gave no value. The 10 chances that a precursor reacts at a collision were 4.2 decades off, too high in 8, which misses, and is no better than guessing one value for all (rev-vdW-DF2 was 4.0 decades off, too high in 8, and misses). About half of those references are our estimates from the dose that saturates a face, whereas the calculation is for its best site. The 12 chances that H₂ or CH₄ reacts at a collision with a metal were 1.6 decades off, too high in 12, which passes (rev-vdW-DF2 was 1.0 decades off, too high in 10, and passes). The 43 full layers' densities were 27% off, which misses. On metals the outcome was right for 42 of 43 molecules that react on heating, and 18 of 27 that leave whole, which misses. Another 5 of its slowest cases hadn't ended. No rate was checked for a precursor of Mo, Ru or Hf, on a native oxide, or for any precursor on a layer.", "Outside the rates, energies are electronic ones, extrapolated to no smearing, with no zero-point, thermal or entropy terms and no spin–orbit coupling. They hold for this slab and coverage, and the slab's size wasn't varied for this case.", "The layer is one small, perfect patch, and its neighbours' rearranging adds noise to every energy. A molecule beside a gap, a step or an earlier loss may go much sooner. One that has made further bonds to the face or to its neighbours, which this layer leaves out, may go much later.", "These are calculated steps on ideal slabs, and no forecast of whether or where a film grows, even where the methods agree. A rule that we built on such steps called 22 of 50 published cases of selective deposition rightly (44%), where always saying “no selectivity” gets 25.", "The Si₃N₄ slab isn't in its lowest form. The values here count from the slab as it was prepared, unless they say otherwise."], "doubts": ["This is one patch of 1.2 nm² of one glass, whose sites differ from each other and from other patches'. Its top has tetrahedra that share an edge, which may be unusually reactive.", "Some of these results are doubtful; see the notes after them."], "reactions": [{"sort": "leaving with a proton of the face's", "equation": "C₅H₉O₂* + H* → tBuCOOH", "reacting_bonds": {"where_the_path's_search_began": "with the proton of an NH bonded to two Si, for the second molecule that was tried", "bonds_to_form": ["H89–O115"], "bonds_to_break": ["N65–H89", "O115–Si64"]}, "outcome": "Two saddles were found on the path.", "doubts": ["Some of these results are doubtful; see the notes after them."], "values": [{"quantity": "energy of the highest saddle, from the surface before it", "eV": {"r²SCAN+rVV10": 3.13, "HSE06-D3(BJ)": 3.16, "optB88-vdW": 2.94, "rev-vdW-DF2": 2.92, "ωB97M-V": 3.16}, "agreement": "The slab's 5 methods with dispersion agree on the sign, and span 0.24 eV, or 8% of r²SCAN+rVV10's value."}, {"quantity": "reaction energy with all the products on the surface, from the surface before it", "eV": {"r²SCAN+rVV10": 1.65, "HSE06-D3(BJ)": 1.67, "optB88-vdW": 1.62, "rev-vdW-DF2": 1.58, "ωB97M-V": 1.69}, "agreement": "The slab's 5 methods with dispersion agree on the sign, and span 0.11 eV, or 7% of r²SCAN+rVV10's value."}, {"quantity": "reaction energy with the by-product in the gas, from the surface before it", "eV": {"r²SCAN+rVV10": 3.91, "HSE06-D3(BJ)": 3.92, "optB88-vdW": 3.92, "rev-vdW-DF2": 3.59, "ωB97M-V": 4.08}, "agreement": "The slab's 5 methods with dispersion agree on the sign, and span 0.49 eV, or 13% of r²SCAN+rVV10's value."}, {"quantity": "desorption energy of the by-product, which includes the surface's relaxation afterwards, with no barrier searched for", "eV": {"r²SCAN+rVV10": 2.25, "HSE06-D3(BJ)": 2.25, "optB88-vdW": 2.3, "rev-vdW-DF2": 2.01, "ωB97M-V": 2.39}, "agreement": "The slab's 5 methods with dispersion agree on the sign, and span 0.38 eV, or 17% of r²SCAN+rVV10's value."}], "states": [{"state": "the path's start", "is": "a minimum", "energy_eV": 0.02, "lengths_Å": {"H89–O115": 2.26, "N65–H89": 1.02, "O115–Si64": 3.1}, "other_bonds_since_the_reactants": "Si64–O116 formed"}, {"state": "saddle 1", "is": "a saddle", "energy_eV": 3.13, "lengths_Å": {"H89–O115": 0.99, "N65–H89": 1.99, "O115–Si64": 2.42}, "angles_deg": {"N65–H89–O115": 131, "Si64–O115–H89": 66}, "imaginary_wavenumber_per_cm": 103, "bonded_neighbours_Å": {"Si64": "N65 1.62, N43 1.64, N55 1.67", "N65": "Si64 1.62, Si47 1.70", "H89": "O115 0.99", "O115": "H89 0.99, C114 1.41"}, "bader_charges_e": {"Si64": 3.11, "N65": -2.3, "H89": 0.62, "O115": -1.19}, "gap_eV": {"r²SCAN+rVV10": 3.51, "HSE06-D3(BJ)": 4.64}, "dipole_e_Å": 0.16}, {"state": "intermediate 1", "is": "a minimum", "energy_eV": 2.88, "lengths_Å": {"H89–O115": 0.97, "N65–H89": 2.87, "O115–Si64": 1.96}}, {"state": "saddle 2", "is": "a saddle", "energy_eV": 3.02, "lengths_Å": {"H89–O115": 0.97, "N65–H89": 3.88, "O115–Si64": 2.81}, "angles_deg": {"N65–H89–O115": 46, "Si64–O115–H89": 133}, "imaginary_wavenumber_per_cm": 34, "bonded_neighbours_Å": {"Si64": "N65 1.61, N43 1.64, N55 1.67", "N65": "Si64 1.61, Si47 1.69", "H89": "O115 0.97", "O115": "H89 0.97, C114 1.38"}, "bader_charges_e": {"Si64": 3.09, "N65": -2.29, "H89": 0.6, "O115": -1.17}, "gap_eV": {"r²SCAN+rVV10": 3.85, "HSE06-D3(BJ)": 4.85}, "dipole_e_Å": 0.19}, {"state": "the path's end", "is": "a minimum", "energy_eV": 1.65, "lengths_Å": {"H89–O115": 1.0, "N65–H89": 4.7, "O115–Si64": 3.21}, "bonded_neighbours_Å": {"Si64": "N65 1.62, N43 1.71, N55 1.71, O116 1.79", "N65": "Si64 1.62, Si47 1.67", "H89": "O115 1.00", "O115": "H89 1.00, C114 1.29"}, "bader_charges_e": {"Si64": 3.22, "N65": -2.31, "H89": 0.69, "O115": -1.24}, "gap_eV": {"r²SCAN+rVV10": 2.54, "HSE06-D3(BJ)": 3.63}, "dipole_e_Å": 0.38, "other_bonds_since_the_reactants": "Si64–O116 formed"}, {"state": "the surface after the step", "is": "a minimum", "bonded_neighbours_Å": {"Si64": "N65 1.61, N43 1.63, N55 1.67, Si47 2.57", "N65": "Si64 1.61, Si47 1.69"}, "bader_charges_e": {"Si64": 3.07, "N65": -2.3}, "gap_eV": {"r²SCAN+rVV10": 3.65, "HSE06-D3(BJ)": 4.59}, "band_edges_from_the_vacuum_eV": {"r²SCAN+rVV10": {"highest_filled": -5.49, "lowest_empty": -1.84}, "HSE06-D3(BJ)": {"highest_filled": -6.12, "lowest_empty": -1.53}}, "dipole_e_Å": -0.11}, {"state": "the leaving gas", "is": "a molecule of C₅H₁₀O₂", "lengths_Å": {"H89–O115": 0.97}, "bonded_neighbours_Å": {"H89": "O115 0.97", "O115": "H89 0.97, C114 1.36"}, "bader_charges_e": {"H89": 0.59, "O115": -1.15}, "homo_lumo_gap_eV": {"r²SCAN+rVV10": 5.91, "HSE06-D3(BJ)": 7.01}}], "vibrations_at_its_top": {"method": "r²SCAN+rVV10, harmonic, with imaginary wavenumbers written as negative", "moving_atoms": "C5H10NO2Si", "zero_point_energy_less_the_reactants_eV": -0.05, "wavenumbers_per_cm": [3243, 3151, 3147, 3109, 3100, 3089, 3083, 3029, 3020, 3010, 1798, 1522, 1499, 1494, 1484, 1477, 1467, 1417, 1387, 1376, 1283, 1252, 1223, 1208, 1115, 1066, 1041, 989, 977, 958, 950, 874, 848, 764, 700, 693, 658, 576, 508, 452, 387, 377, 365, 339, 323, 300, 288, 254, 241, 213, 132, 109, 103, 86, 67, 52, -90]}, "positions_Å": {"saddle 1": "N43 7.03 7.58 11.04; Si47 9.98 5.74 11.50; N55 8.98 8.88 12.31; Si64 8.12 7.45 12.25; N65 8.72 6.00 12.61; H89 7.90 6.67 14.30; C110 6.37 7.14 17.27; C111 6.50 8.47 16.51; C112 7.01 9.55 17.46; C113 5.12 8.84 15.96; C114 7.53 8.25 15.42; O115 7.15 7.30 14.46; O116 8.61 8.77 15.37; H117 7.34 6.80 17.64; H118 5.95 6.37 16.63; H119 5.71 7.28 18.12; H120 7.96 9.26 17.91; H121 7.16 10.49 16.92; H122 6.28 9.71 18.25; H123 4.72 8.08 15.29; H124 4.43 8.91 16.80; H125 5.12 9.83 15.48", "the surface after the step": "N43 7.04 7.58 11.02; Si47 10.00 5.72 11.49; N55 8.97 8.87 12.36; Si64 8.19 7.41 12.16; N65 8.71 5.95 12.57"}, "notes_on_the_results": {"doubts": ["At the path's start Si64–O115 parted already. No saddle was located for that, and one may lie higher."]}}, {"sort": "loss of its tail with a proton of the face's", "equation": "C₅H₉O₂* + H* → C₄H₁₀ + CO₂*", "outcome": "DFT joined no sound path from the reactants to the product. A proposed top converged to a saddle, which wasn't followed down.", "doubts": ["Some of these results are doubtful; see the notes after them."], "values": [{"quantity": "energy of the highest saddle, from the surface before it", "eV": {"r²SCAN+rVV10": 4.2, "HSE06-D3(BJ)": 4.38, "optB88-vdW": 4.24, "rev-vdW-DF2": 4.12, "ωB97M-V": 4.53}, "agreement": "The slab's 5 methods with dispersion agree on the sign, and span 0.41 eV, or 10% of r²SCAN+rVV10's value."}], "states": [{"state": "the saddle", "lengths_Å": {"H93–C127": 1.51, "C130–C127": 2.02, "N91–H93": 1.29, "C130–N91": 1.65}, "imaginary_wavenumber_per_cm": 1650, "bonded_neighbours_Å": {"N91": "H92 1.02, H93 1.29, C130 1.65, Si61 1.78", "H93": "N91 1.29", "C127": "C126 1.51, C129 1.52, C128 1.53", "C130": "O132 1.21, O131 1.36, N91 1.65"}, "bader_charges_e": {"N91": -1.46, "H93": 0.42, "C127": -0.14, "C130": 1.81}, "gap_eV": {"r²SCAN+rVV10": 3.79, "HSE06-D3(BJ)": 4.62}, "dipole_e_Å": -0.04}], "notes_on_the_results": {"doubts": ["Its saddle is DFT's version of a proposed path's top, and wasn't joined to the reactants and the product, so a higher one may lie on the way.", "Once relaxed, the leaving gas isn't the molecule that is named: it is in several pieces."]}}], "rates": {"about": "Rates are by transition-state theory, from each named method's energies on r²SCAN+rVV10's structures, with a value for each temperature. The spread is the range of the methods' logarithms. rev-vdW-DF2 and optB88-vdW are close kin, so their agreement shows little. Gases are ideal, with their translation, rigid rotation, symmetry number and spin. Calculated vibrations are r²SCAN+rVV10's harmonic ones, of the whole molecule and of the surface's light atoms that it engages. A small imaginary one counts as real, and any under 50 cm⁻¹ is raised to that. Estimated vibrations come from a rule of ours, which turns a gas's rigid motions into soft vibrations and is fitted to calculated ones, so their prefactors are only typical ones. On 919 calculated states, most of them outside that fit, it misses the free energy's thermal part by 12% on average (about 13-fold in a rate at 280 °C), and by far more with bulky ligands, so it's shifted to match a like calculated state where there is one. Every site is taken to cover 0.2 nm², to match the calculated one, to ignore its neighbours and to trap each molecule that strikes it while it's empty. Desorption follows from that by detailed balance. “At once” marks a constant over kT/h, about 10¹³ s⁻¹, where this theory fails and no spread is given. A reaction's rate is how fast an unreacted site is converted for good, if that were its only reaction. A layer's group that leaves as a molecule counts as lost only once it's in the gas. Tunnelling, other conformers and a weakly bound molecule's free gliding are left out, so the spread isn't the whole error. These are single steps on an ideal face, and not rates of growth.", "celsius": [150, 250, 350, 450], "reactions": [{"equation": "C₅H₉O₂* + H* → tBuCOOH", "vibrations": "calculated", "over_its_transition_state": {"log10_prefactor_per_second_at_250_C": 13.5, "arrhenius_activation_energy_eV_at_250_C": {"r²SCAN+rVV10": 3.12, "rev-vdW-DF2": 2.9, "optB88-vdW": 2.93, "HSE06-D3(BJ)": 3.14, "ωB97M-V": 3.14}, "log10_rate_constant_per_second": {"r²SCAN+rVV10": [-23.6, -16.5, -11.7, -8.2], "rev-vdW-DF2": [-21.1, -14.5, -10.0, -6.7], "optB88-vdW": [-21.3, -14.7, -10.1, -6.9], "HSE06-D3(BJ)": [-23.9, -16.7, -11.9, -8.4], "ωB97M-V": [-23.9, -16.7, -11.9, -8.4], "spread": [2.8, 2.2, 1.9, 1.7]}}, "log10_reverse_rate_constant_per_second": {"r²SCAN+rVV10": [-3.4, -0.1, 2.2, 3.8], "rev-vdW-DF2": [-1.7, 1.3, 3.3, 4.8], "optB88-vdW": [-1.5, 1.4, 3.4, 4.9], "HSE06-D3(BJ)": [-3.5, -0.2, 2.1, 3.7], "ωB97M-V": [-3.2, 0.1, 2.3, 3.9], "spread": [2.0, 1.6, 1.3, 1.2]}, "desorption_of_its_by_product": {"log10_prefactor_per_second_at_250_C": 19.5, "arrhenius_activation_energy_eV_at_250_C": {"r²SCAN+rVV10": 2.16, "rev-vdW-DF2": 1.91, "optB88-vdW": 2.21, "HSE06-D3(BJ)": 2.16, "ωB97M-V": 2.29}, "log10_rate_constant_per_second": {"r²SCAN+rVV10": [-6.2, -1.3, 2.0, 4.4], "rev-vdW-DF2": [-3.3, 1.1, 4.0, 6.1], "optB88-vdW": [-6.8, -1.8, 1.6, 4.1], "HSE06-D3(BJ)": [-6.2, -1.3, 2.0, 4.4], "ωB97M-V": [-7.8, -2.6, 1.0, 3.5], "spread": [4.5, 3.7, 3.0, 2.6]}}, "log10_rate_per_site_per_second_if_it_were_the_only_reaction": {"r²SCAN+rVV10": [-26.4, -17.7, -12.0, -8.3], "rev-vdW-DF2": [-22.6, -14.9, -10.0, -6.7], "optB88-vdW": [-26.6, -17.9, -12.0, -7.8], "HSE06-D3(BJ)": [-26.6, -17.9, -12.2, -8.5], "ωB97M-V": [-28.5, -19.4, -13.2, -8.9], "spread": [5.9, 4.5, 3.2, 2.2]}}, {"equation": "C₅H₉O₂* + H* → C₄H₁₀ + CO₂*", "note": "Its final products' energy isn't known, so it has no rate."}]}, "notes_on_the_results": {"doubts": ["The layer is crowded, in that its weakest molecule gains 0.5 eV less than a lone one in r²SCAN+rVV10. Any one molecule's loss can relieve that, so a fast loss may only thin the layer."]}, "run_times": ["r²SCAN+rVV10 relaxation, with the learned potential PET-MAD choosing the steps, 3 runs (140 to 157 atoms): 61 to 101 s each on 16 vCPUs (AMD EPYC).", "r²SCAN+rVV10 single point, with a search for lower electronic states, 13 runs (140 to 157 atoms): 49 to 520 s each on 16 vCPUs (AMD EPYC, Intel Xeon).", "search for the step's paths with the learned potential PET-MAD and D3(BJ), 2 runs (157 atoms): 5,147 to 10,015 s each on 32 vCPUs (Intel Xeon).", "r²SCAN+rVV10 search for saddles and their ends in the DFT code, with the learned potential PET-MAD choosing the steps, 2 runs (157 atoms): 2,126 to 23,796 s each on 16 vCPUs (AMD EPYC, Intel Xeon).", "r²SCAN+rVV10 relaxation of a molecule in the DFT code, with the learned potential PET-MAD choosing the steps, 2 runs (14 to 17 atoms): 23 to 27 s each on 8 vCPUs (AMD EPYC).", "r²SCAN+rVV10 single point of a molecule in the DFT code, with a search for lower electronic states, 2 runs (14 to 17 atoms): 36 to 81 s each on 8 vCPUs (AMD EPYC, Intel Xeon).", "rev-vdW-DF2 single point of a molecule in the DFT code, with a search for lower electronic states, 2 runs (14 to 17 atoms): 23 to 38 s each on 8 vCPUs (AMD EPYC, Intel Xeon).", "optB88-vdW single point of a molecule in the DFT code, with a search for lower electronic states, 2 runs (14 to 17 atoms): 23 to 40 s each on 8 vCPUs (AMD EPYC, Intel Xeon).", "HSE06-D3(BJ) single point of a molecule in the DFT code, with a search for lower electronic states, 2 runs (14 to 17 atoms): 30 to 56 s each on 8 vCPUs (AMD EPYC, Intel Xeon).", "ωB97M-V single point of a molecule in the DFT code, with a search for lower electronic states, 2 runs (14 to 17 atoms): 84 to 128 s each on 8 vCPUs (AMD EPYC, Intel Xeon).", "rev-vdW-DF2 single point, with a search for lower electronic states, 3 runs (143 to 157 atoms): 34 to 87 s each on 16 vCPUs (AMD EPYC, Intel Xeon).", "optB88-vdW single point, with a search for lower electronic states, 3 runs (143 to 157 atoms): 49 to 130 s each on 16 vCPUs (AMD EPYC, Intel Xeon).", "HSE06-D3(BJ) single point, with a search for lower electronic states (157 atoms): 18 s on one H100.", "ωB97M-V single point, with a search for lower electronic states (157 atoms): 32 s on one H100.", "rev-vdW-DF2 single points on 4 structures in the DFT code, with a search for lower electronic states (157 atoms): 257 s on 16 vCPUs (Intel Xeon).", "optB88-vdW single points on 4 structures in the DFT code, with a search for lower electronic states (157 atoms): 154 s on 16 vCPUs (AMD EPYC).", "HSE06-D3(BJ) single points on 4 structures in the DFT code, with a search for lower electronic states (157 atoms): 582 s on 16 vCPUs (AMD EPYC).", "ωB97M-V single points on 4 structures in the DFT code, with a search for lower electronic states (157 atoms): 2,502 s on 16 vCPUs (AMD EPYC).", "search for the lowest product with the learned potential PET-MAD and D3(BJ) (157 atoms): 638 s on 32 vCPUs (AMD EPYC).", "r²SCAN+rVV10 search near a path's top in the DFT code, with the learned potential PET-MAD choosing the steps, 2 runs (157 atoms): 417 to 443 s each on 16 vCPUs (Intel Xeon).", "HSE06-D3(BJ) single point, with a search for lower electronic states, 2 runs (143 to 157 atoms): 139 to 157 s each on 16 vCPUs (AMD EPYC).", "ωB97M-V single point, with a search for lower electronic states, 2 runs (143 to 157 atoms): 551 to 1,812 s each on 16 vCPUs (AMD EPYC, Intel Xeon).", "r²SCAN+rVV10 force constants by finite differences in the DFT code, 9 runs (140 to 157 atoms): 267 to 1,885 s each on 16 vCPUs (AMD EPYC, Intel Xeon).", "r²SCAN+rVV10 force constants by finite differences in the DFT code (17 atoms): 440 s on 8 vCPUs (AMD EPYC)."]}